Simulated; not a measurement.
{"formula": "Ba3Mn2MoO9", "space_group": "P-3m1", "property": "electric field gradients and quadrupole couplings", "method": {"name": "r²SCAN+U (U = 1.7 eV on Mn and 2.7 eV on Mo)", "program": "dft", "known_error": "In our tests on 74 crystals, none a known magnet or with a U, 83 quadrupole couplings lay typically 10% from the measured ones, but small ones can be far off, and in four salts with nearly degenerate d orbitals Fe's Mössbauer splittings were mostly 1.6 to 3 times too large."}, "notes": ["The gradients are for atoms at rest. Vzz is the tensor's principal value of largest size. A coupling is the size of eQVzz/h, for the isotope's tabulated quadrupole moment Q (Stone, IAEA, INDC(NDS)-0833, 2021). A site's number counts its element's sites in the structure's order.", "The gradients are those of the magnetic state, whose order, uneven filling of the orbitals or slight distortion can give a site a gradient or an asymmetry that the structure's symmetry forbids. Where it makes a site's atoms differ, the largest is given. An NQR line leaves out the hyperfine field of that order, which would split it.", "The remaining notes are on the crystal's structure and ground state.", "r²SCAN+U can choose the wrong magnetic order, or give one to a crystal that really has none."], "caution": "Some of these results are doubtful; see the notes after them.", "values": {"sites": {"Ba1": {"Vzz_1e21_V_per_m2": 4.73, "asymmetry": 0.0, "isotope": "137Ba", "quadrupole_coupling_size_MHz": 27.0, "highest_NQR_line_MHz": 13.5}, "Ba2": {"Vzz_1e21_V_per_m2": -1.69, "asymmetry": 0.0, "isotope": "137Ba", "quadrupole_coupling_size_MHz": 9.67, "highest_NQR_line_MHz": 4.83}, "Mn": {"Vzz_1e21_V_per_m2": -0.29, "asymmetry": 0.0, "Vzz_axis": "along c", "isotope": "55Mn", "quadrupole_coupling_size_MHz": 2.32, "highest_NQR_line_MHz": 0.696}, "Mo": {"Vzz_1e21_V_per_m2": 0.25, "asymmetry": 0.0, "isotope": "95Mo", "quadrupole_coupling_size_MHz": 0.131, "highest_NQR_line_MHz": 0.039}, "O1": {"Vzz_1e21_V_per_m2": 12.2, "asymmetry": 0.0, "isotope": "17O", "quadrupole_coupling_size_MHz": 7.57, "highest_NQR_line_MHz": 2.27}, "O2": {"Vzz_1e21_V_per_m2": 3.64, "asymmetry": 0.02, "isotope": "17O", "quadrupole_coupling_size_MHz": 2.25, "highest_NQR_line_MHz": 0.675}}}, "structure": {"cell": {"a": 5.696, "c": 7.006}, "sites": [["Ba", "1a", 0, 0, 0], ["Ba", "2d", "1/3", "2/3", 0.3255], ["Mn", "2d", "1/3", "2/3", 0.8449], ["Mo", "1b", 0, 0, 0.5], ["O", "3e", 0.5, 0, 0], ["O", "6i", 0.1599, 0.8401, 0.6581]], "relaxed_in": "r²SCAN+U (U = 1.7 eV on Mn and 2.7 eV on Mo)", "starting_structure": "a calculated one from the Alexandria database"}, "ground_state": {"method": "r²SCAN+U", "program": "dft", "energy_above_hull_meV_per_atom": 9, "magnetic_order": "ferromagnetic"}, "notes_on_the_results": {"notes": ["By Löwdin's projections, Mn's d orbitals hold 5.06 electrons, and dxy + dx²−y² − (dxz + dyz)/2 − dz² is −0.01, with z along the axis of Vzz. These counts move charge from anions to cations, so they compare only between sites with like neighbours, and to about 0.03 electron. A positive imbalance makes Vzz more positive, but uneven p orbitals, which aren't counted, often outweigh it.", "At Ba1, Ba2, Mo, O1 and O2, a coarser mesh of k-points may change the gradient by up to a quarter, or by 0.04 × 10²¹ V/m² where it is small.", "The remaining notes are on the crystal's structure and ground state.", "The Mn ions lie on a symmetry axis and, by a rough count from the net moment, may have their d level partly filled, and only one Jahn–Teller distortion that alternates from ion to ion was tried, on Mn. So r²SCAN+U could have missed a gap that needs such a distortion, or an order of the orbitals or charges.", "The electrons with a U may settle in several states, and this is the lowest that a search found in this cell.", "The crystal comes out as a metal with its U, which suits insulators: a U favours moments, and an order of charges or orbitals that would open a gap can be missed.", "r²SCAN+U can leave a compound of trivalent Mn without a gap, and in another magnetic order, where the real one is an insulating antiferromagnet."]}, "run_times": {"this_property": ["r²SCAN+U single point with electric field gradients, 2 runs (15 atoms, spin-polarised): 25 s (525 k-points) and 45 s (972 k-points) on 16 vCPUs (AMD EPYC).", "r²SCAN+U single point (15 atoms, 486 k-points, spin-polarised): 26 s on 16 vCPUs (AMD EPYC).", "Together these used 26 vCPU-minutes."]}}